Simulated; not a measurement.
{"formula": "Zr3NiRhAuAl3", "space_group": "P-6", "property": "optical response and colour of a metal", "method": {"name": "r²SCAN", "program": "dft", "known_error": "In our tests on 21 metals, its reflectance near 633 nm missed the measured one by 4 percentage points in the median, but by 19 to 28 in copper, TiN and AuAl₂, and in an earlier test by 38 in VN."}, "notes": ["The spectrum is that of independent particles, without local fields or spin–orbit coupling. The free electrons' damping isn't calculated, but taken as 0.1 eV. The transitions between bands are smeared by 0.1 eV, and their lifetimes, which would smooth peaks and dips, are left out.", "A reflectance is a flat surface's at normal incidence, and the colour is that of its mirror reflection in daylight. They and ε are means over polarisations. The film is free-standing and has that mean ε, and the sunlight is AM1.5G. The sphere is far smaller than the wavelength, and a value for a range is a mean over photon energy.", "The lowest plasmon is taken as the first energy at which ε₁ rises through zero with an ε₂ under 2, or under 5 if that zero is sharp. The strongest peak of energy loss can lie far higher. Over 8 eV ε₁ often grazes zero, so the plasmon can be many eV wide, and another zero could have counted. Its energy hasn't been tested against measurement."], "caution": "Some of these results are doubtful; see the notes after them.", "values": {"unscreened_plasma_energy_of_free_electrons_eV": 2.94, "least_unscreened_plasma_energy_over_polarisations_eV": 0.75, "polarisation_of_plasmon_and_onset": "along c", "lowest_plasmon_eV": 15.95, "interband_onset_eV": null, "reflectance_percent": {"450 nm": 49, "550 nm": 57, "633 nm": 55, "650 nm": 57}, "permittivity_at_633_nm": {"ε1": 2.1, "ε2": 24}, "interband_ε2": {"0.5 eV": 21, "0.75 eV": 30, "1 eV": 41, "1.25 eV": 35, "1.5 eV": 30, "2 eV": 23, "3 eV": 17, "5 eV": 9.4}, "colour_CIELAB": {"L*": 80, "a*": -4, "b*": 6, "C*": 7}, "sunlight_absorbed_by_an_opaque_piece_percent": 43, "daylight_through_a_10_nm_film_percent": 19, "width_of_hyperbolic_range_eV": 0.24, "absorption_of_a_small_sphere_in_water_um2_per_um3": {"400 to 700 nm": 13, "700 to 1350 nm": 3.7}, "mean_interband_ε2_from_800_to_2500_nm": 34}, "structure": {"cell": {"a": 7.113, "c": 3.535}, "sites": [["Zr", "3j", 0.0168, 0.4057, 0], ["Ni", "1a", 0, 0, 0], ["Rh", "1d", "1/3", "2/3", 0.5], ["Au", "1f", "2/3", "1/3", 0.5], ["Al", "3k", 0.2439, 0.2406, 0.5]], "relaxed_in": "r²SCAN", "starting_structure": "a calculated one from the Open Quantum Materials Database"}, "ground_state": {"method": "r²SCAN", "program": "dft", "energy_above_hull_meV_per_atom": 5, "magnetic_order": "none"}, "notes_on_the_results": {"notes": ["The free electrons' plasma energy is 2.94 eV (0.7 across c and 5.0 along c). The plasmon is given for light polarised along c, where the crystal conducts best. That polarisation's ε₁ first rises through zero at 0.86 eV, but with an ε₂ of 24 that is too damped to count as a plasmon. The lowest zero that is sharp, or has little loss, is the plasmon at 15.95 eV.", "Up to 8 eV, the mean ε₂ of the transitions between bands has a local peak of 44 at 1.1 eV. For light polarised along c, the ε₂ of the transitions between bands is already over 1 at 0.3 eV, the lowest energy that is looked at, so no onset is given. A clear window, in which it stays under 1 just above the plasmon, is looked for only where the plasmon lies under 5 eV.", "At 633 nm, depending on the polarisation, it reflects 57% across c and 52% along c, a contrast of 4 points by the unrounded values.", "The absorption of a small sphere of it in water has no strong, clear peak between 0.5 and 5 eV, but rises to 54 μm² per μm³ by 5 eV. The sphere's plasmon needs ε₁ near −3.5 and a small ε₂.", "From 0.3 eV, the lowest energy that is looked at, to 0.54 eV the crystal is hyperbolic: ε₁ is negative for one polarisation and positive for another, and in both larger in size than ε₂. The loss matters least at 0.30 eV, where ε is 51 + 5.6i across c and −200 + 93i along c. Its upper end is set by the negative ε₁, and just beyond it ε is −36 + 36i along c.", "Its free electrons move almost only along one direction. Such a metal often opens a gap by a Peierls distortion, which needs a larger cell or less symmetry than the relaxation allows."]}, "run_times": {"this_property": ["r²SCAN single point with independent-particle optics (9 atoms, 432 k-points, 123 bands, k·p interpolation between the k-points): 1.7 min on 4 vCPUs (AMD EPYC)."]}}